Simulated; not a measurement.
{"formula": "InAlP2", "space_group": "P-4m2", "property": "electric field gradients and quadrupole couplings", "method": {"name": "r²SCAN", "program": "dft", "known_error": "In our tests on 74 crystals, 83 quadrupole couplings of various elements lay typically 10% from the measured ones, and within 25% four times in five, though small ones can be far off."}, "notes": ["The gradients are for atoms at rest. Vzz is the tensor's principal value of largest size. A coupling is the size of eQVzz/h, for the isotope's tabulated quadrupole moment Q (Stone, IAEA, INDC(NDS)-0833, 2021).", "Spin–orbit coupling is left out, which can move the gradients at and beside In. In our tests it moved some heavy elements' by next to nothing, and Bi's in Bi₂Se₃ by over half.", "The remaining notes are on the crystal's structure and ground state.", "The gap in r²SCAN is typically 20 to 30% too narrow, by our tests."], "caution": "The crystal's structure or ground state is in some doubt; see the notes after the results.", "structure": {"cell": {"a": 4.017, "c": 5.693}, "sites": [["In", "1a", 0, 0, 0], ["Al", "1c", 0.5, 0.5, 0.5], ["P", "2g", 0, 0.5, 0.2725]], "relaxed_in": "r²SCAN", "starting_structure": "a calculated one, made by putting other elements into a structure from the Materials Project or the Crystallography Open Database and relaxing it with the learned potential PET-OMat"}, "values": {"sites": {"In": {"Vzz_1e21_V_per_m2": -3.1, "asymmetry": 0.0, "isotope": "115In", "quadrupole_coupling_size_MHz": 57.9, "highest_NQR_line_MHz": 9.65}, "Al": {"Vzz_1e21_V_per_m2": 0.73, "asymmetry": 0.0, "Vzz_axis": "along c", "isotope": "27Al", "quadrupole_coupling_size_MHz": 2.6, "highest_NQR_line_MHz": 0.779}, "P": {"Vzz_1e21_V_per_m2": -1.19, "asymmetry": 0.44}}}, "ground_state": {"method": "r²SCAN", "program": "dft", "energy_above_hull_meV_per_atom": 14, "magnetic_order": "none"}, "notes_on_the_results": {"notes": ["By Löwdin's projections, Al's p orbital along the axis of Vzz holds 0.54 electrons, and the two across it 0.58 each on average. These counts move charge from anions to cations, so they compare only between sites with like neighbours, and to about 0.03 electron. In our tests an imbalance of under 0.2 electron followed the gradient poorly.", "The remaining notes are on the crystal's structure and ground state.", "Another structure of this formula, one from Alexandria in space group I-42d, lies 14 meV per atom below the crystal."]}, "run_times": {"this_property": ["r²SCAN single point with electric field gradients (4 atoms, 392 k-points): 4 s on 4 vCPUs (AMD EPYC).", "r²SCAN single point (4 atoms, 392 k-points): 5 s on 4 vCPUs (AMD EPYC).", "Together these used 36 vCPU-seconds."]}}